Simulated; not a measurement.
{"formula": "RuTa3S8", "space_group": "Imm2", "property": "orbital make-up of the electronic states", "method": {"name": "r²SCAN+rVV10, with Löwdin's projections of the states", "program": "our DFT code", "known_error": "In our tests on 61 crystals, our DFT code and VASP agreed within 0.05 eV on a centre and 1 point on a share nine times in ten, but another choice of orbitals often changes a share by 10 to 60% of itself, and typically moves a centre by 0.1 eV, or by 0.3 for an early metal's d and 0.7 for a metal's p."}, "notes": ["Our DFT code projects the states on free atoms' orbitals, made orthogonal by Löwdin's method, and our own script averages over energy, so counts and shares are approximate.", "A shell's centre is the mean energy of the middle 80% of its filled states, over all its element's atoms, and its marks are the means around their 10% and 90% points. Its count includes its share of the bonds, so a formally empty shell has one too.", "Energies are from the Fermi level, and states are counted down to −12 eV, or −17 for Ta 5d and S 3p. A shell may have gaps between its marks, so its centre is a mean and needn't be a level. Weight in a distant band can pull a mark far out, and the centre too.", "Densities of states are of both spins, and are converged to about 5%, except beside narrow peaks and in dips. Those at the Fermi level are averaged over about 0.1 eV, so beside a steep edge they take in its tail.", "The rest of the states lies in shells that aren't named, such as most elements' outer s, or in no orbital, as between the atoms. Most metals' empty p shells aren't projected on, so their neighbours' counts and shares take in part of that weight.", "These states are calculated without spin–orbit coupling, which would split Ta 5d.", "The remaining notes are on the crystal's structure and ground state.", "r²SCAN+rVV10 can give a metal moments that are too large, or that the real one lacks, and can choose the wrong order."], "values": {"filled_shells": {"Ru 4d": {"electrons_per_atom": 6.8, "centre_eV": -3.64, "lower_mark_eV": -6.2, "upper_mark_eV": -1.1}, "Ta 5d": {"electrons_per_atom": 3.8, "centre_eV": null, "lower_mark_eV": null, "upper_mark_eV": -0.7}, "S 3p": {"electrons_per_atom": 4.4, "centre_eV": -3.78, "lower_mark_eV": -6.1, "upper_mark_eV": -1.7}}, "states_at_the_fermi_level_per_eV_per_atom": 0.28, "mean_states_per_eV_per_atom_in_ranges_from_the_fermi_level": {"−1.5 to 0 eV": 0.3, "−0.3 to 0 eV": 0.22, "0 to 0.3 eV": 0.42, "0 to 1.5 eV": 0.35}, "shares_at_the_fermi_level_percent": {"Ta 5d": 50, "S 3p": 26, "Ru 4d": 19, "the rest": 5}, "states_at_the_fermi_level_per_eV_per_atom_of_its_element": {"Ru 4d": 0.63, "Ta 5d": 0.57, "S 3p": 0.11}}, "structure": {"cell": {"a": 3.326, "b": 24.214, "c": 5.633}, "sites": [["Ru", "2a", 0, 0, 0], ["Ta", "2b", 0, 0.5, -0.0073], ["Ta", "4d", 0, 0.2503, 0.0081], ["S", "4d", 0, 0.0639, 0.3253], ["S", "4d", 0, 0.1849, 0.6748], ["S", "4d", 0, 0.3142, 0.6732], ["S", "4d", 0, 0.4397, 0.3386]], "relaxed_in": "r²SCAN+rVV10", "starting_structure": "a calculated one, made by putting other elements into a structure from the Materials Project or the Crystallography Open Database and relaxing it with the learned potential PET-OMat"}, "ground_state": {"method": "r²SCAN+rVV10", "program": "our DFT code", "energy_above_hull_meV_per_atom": 50, "magnetic_order": "antiferromagnetic"}, "notes_on_the_results": {"notes": ["Part of Ta 5d lies far down, among the s bands, which pull its lower mark down to −10.4 eV, and can pull its centre too, which comes out at −3.83 eV, so neither is given as a value.", "Within 1.5 eV of the Fermi level the density of states, per eV and atom and averaged over about 0.1 eV, is highest (0.61) at +1.35 eV. Within 1.5 eV of the Fermi level it is lowest (0.090) at +0.65 eV."]}, "run_times": {"this_property": ["Our DFT code, r²SCAN+rVV10 single point with density of states, 2 runs (24 atoms, 484 k-points, 2,400-point k-mesh for the density of states, spin-polarised): 13 min each on 16 vCPUs (AMD EPYC)."]}}